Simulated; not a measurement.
{"series": "β-Hydride elimination from X in TaX5, in the gas", "what_changes": "the ligand X", "about": "These values are gathered from the members' own records, and the series may have further members that aren't given here. A pair of members is compared in the methods that have both. The methods disagree on it if two put it in opposite orders, each by more than any stated margin, and it's otherwise too close to tell if one is within that margin. Signs are counted likewise. A percentage is null where the mean size is within the margin. Agreement between methods doesn't show that they're right.", "quantities": [{"quantity": "the reaction's enthalpy at 298 K, in kJ/mol", "methods_and_checks": ["Single points, in Gaussian bases, on PBE0-D3(BJ) structures, with shared vibrational and spin–orbit terms. CCSD(T) is in a triple-zeta basis, with MP2's correction to quadruple zeta. A member may never have been made. The check that follows covers only the members that are marked as within it. On 16 measured enthalpies of reductive elimination (of H2, CH4, SiH4 or a halogen, mostly from groups 13 and 14), ωB97M-V is off by a mean of 11 kJ/mol (3.7%), and passes the marks that were set beforehand."], "members": [{"member": "TaEt5 (X = Et)", "ωB97M-V": 103.8, "PBE0-D3(BJ)": 114.1, "r²SCAN-D4": 108.4, "ωB97M(2)": 106.5, "CCSD(T)": 103.5}, {"member": "Ta(NMe2)5 (X = NMe2, dimethylamido)", "ωB97M-V": 156.7, "PBE0-D3(BJ)": 163.4, "r²SCAN-D4": 161.7, "ωB97M(2)": 161.5}, {"member": "Ta(NEtMe)5 (X = NEtMe, ethylmethylamido)", "ωB97M-V": 135.7, "PBE0-D3(BJ)": 137.4, "r²SCAN-D4": 137.6, "ωB97M(2)": 142.7}, {"member": "Ta(NEt2)5 (X = NEt2, diethylamido)", "ωB97M-V": 119.3, "PBE0-D3(BJ)": 121.1, "r²SCAN-D4": 120.7, "ωB97M(2)": 122.7}, {"member": "Ta(OMe)5 (X = OMe, methoxo)", "ωB97M-V": 213.0, "PBE0-D3(BJ)": 219.2, "r²SCAN-D4": 223.4, "ωB97M(2)": 213.8, "CCSD(T)": 217.3}, {"member": "Ta(OEt)5 (X = OEt, ethoxo)", "ωB97M-V": 193.5, "PBE0-D3(BJ)": 195.7, "r²SCAN-D4": 198.4, "ωB97M(2)": 195.9, "CCSD(T)": 202.3}], "agreement": {"margin": 4.0, "all methods": {"on_each_member's_sign": {"agree": 6, "disagree": 0}, "on_each_pair's_order": {"agree": 15, "disagree": 0}}, "PBE0-D3(BJ) against ωB97M-V": {"on_each_member's_sign": {"agree": 6, "disagree": 0}, "on_each_pair's_order": {"agree": 15, "disagree": 0}, "mean_difference": 4.82, "mean_absolute_difference_as_percent_of_the_mean_size": 3.1, "mean_absolute_difference_in_changes_between_members_as_percent_of_their_mean_size": 7.8}, "r²SCAN-D4 against ωB97M-V": {"on_each_member's_sign": {"agree": 6, "disagree": 0}, "on_each_pair's_order": {"agree": 15, "disagree": 0}, "mean_difference": 4.7, "mean_absolute_difference_as_percent_of_the_mean_size": 3.1, "mean_absolute_difference_in_changes_between_members_as_percent_of_their_mean_size": 6.9}, "ωB97M(2) against ωB97M-V": {"on_each_member's_sign": {"agree": 6, "disagree": 0}, "on_each_pair's_order": {"agree": 15, "disagree": 0}, "mean_difference": 3.52, "mean_absolute_difference_as_percent_of_the_mean_size": 2.3, "mean_absolute_difference_in_changes_between_members_as_percent_of_their_mean_size": 4.9}, "CCSD(T) against ωB97M-V": {"on_each_member's_sign": {"agree": 3, "disagree": 0}, "on_each_pair's_order": {"agree": 3, "disagree": 0}, "mean_difference": 4.27, "mean_absolute_difference_as_percent_of_the_mean_size": 2.6, "mean_absolute_difference_in_changes_between_members_as_percent_of_their_mean_size": 8.3}}}, {"quantity": "the saddle point's enthalpy over the separate reactants at 298 K, in kJ/mol", "methods_and_checks": ["Single points, in Gaussian bases, on PBE0-D3(BJ) structures, with shared vibrational and spin–orbit terms. CCSD(T) is in a triple-zeta basis, with MP2's correction to quadruple zeta. A member may never have been made. The check that follows covers only the members that are marked as within it. A check on 9 measured activation energies (of β-hydride elimination from alkyls of B, Al and Ga, and of the decay of SiH4, Si2H6 and GeH4) missed its marks, as only 5 gave a saddle in PBE0. With ωB97M-V added for such saddles, 9 of the same cases give one, and ωB97M-V is off by a mean of 10 kJ/mol (6.3%), and most on Si2H6, whose saddle lies under its products. Its changes between like molecules are 83% off, and too few are clear for a verdict."], "members": [{"member": "TaEt5 (X = Et)", "note": "PBE0-D3(BJ) gave no saddle here that could be followed down to both sides, so for this barrier the structures and vibrations of the saddle and the reactants are ωB97M-V's. In enthalpy the saddle lies below the separate products, so parting those takes more than this barrier.", "ωB97M-V": 95.0, "PBE0-D3(BJ)": 102.3, "r²SCAN-D4": 98.9, "ωB97M(2)": 97.2, "CCSD(T)": 95.9}, {"member": "Ta(NMe2)5 (X = NMe2, dimethylamido)", "note": "In enthalpy the saddle lies below the separate products, so parting those takes more than this barrier.", "ωB97M-V": 152.1, "PBE0-D3(BJ)": 160.6, "r²SCAN-D4": 156.6, "ωB97M(2)": 152.0}, {"member": "Ta(NEtMe)5 (X = NEtMe, ethylmethylamido)", "ωB97M-V": 152.1, "PBE0-D3(BJ)": 159.8, "r²SCAN-D4": 153.1, "ωB97M(2)": 155.1}, {"member": "Ta(NEt2)5 (X = NEt2, diethylamido)", "ωB97M-V": 156.3, "PBE0-D3(BJ)": 157.0, "r²SCAN-D4": 153.6, "ωB97M(2)": 155.4}, {"member": "Ta(OMe)5 (X = OMe, methoxo)", "note": "In enthalpy the saddle lies below the separate products, so parting those takes more than this barrier.", "ωB97M-V": 199.6, "PBE0-D3(BJ)": 208.4, "r²SCAN-D4": 204.8, "ωB97M(2)": 199.8, "CCSD(T)": 204.7}], "agreement": {"margin": 4.0, "all methods": {"on_each_member's_sign": {"agree": 5, "disagree": 0}, "on_each_pair's_order": {"agree": 7, "disagree": 0, "too_close_to_tell": 3}}, "PBE0-D3(BJ) against ωB97M-V": {"on_each_member's_sign": {"agree": 5, "disagree": 0}, "on_each_pair's_order": {"agree": 7, "disagree": 0, "too_close_to_tell": 3}, "mean_difference": 6.6, "mean_absolute_difference_as_percent_of_the_mean_size": 4.4, "mean_absolute_difference_in_changes_between_members_as_percent_of_their_mean_size": 8.2}, "r²SCAN-D4 against ωB97M-V": {"on_each_member's_sign": {"agree": 5, "disagree": 0}, "on_each_pair's_order": {"agree": 7, "disagree": 0, "too_close_to_tell": 3}, "mean_difference": 2.38, "mean_absolute_difference_as_percent_of_the_mean_size": 2.3, "mean_absolute_difference_in_changes_between_members_as_percent_of_their_mean_size": 9.0}, "ωB97M(2) against ωB97M-V": {"on_each_member's_sign": {"agree": 5, "disagree": 0}, "on_each_pair's_order": {"agree": 7, "disagree": 0, "too_close_to_tell": 3}, "mean_difference": 0.88, "mean_absolute_difference_as_percent_of_the_mean_size": 0.8, "mean_absolute_difference_in_changes_between_members_as_percent_of_their_mean_size": 4.7}, "CCSD(T) against ωB97M-V": {"on_each_member's_sign": {"agree": 2, "disagree": 0}, "on_each_pair's_order": {"agree": 1, "disagree": 0}, "mean_difference": 3.0, "mean_absolute_difference_as_percent_of_the_mean_size": 2.0, "mean_absolute_difference_in_changes_between_members_as_percent_of_their_mean_size": 4.0}}}]}